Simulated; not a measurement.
{"formula": "MgNiGe2O6", "space_group": "C2/c", "property": "band gap and magnetic moments under pressure", "method": {"name": "r²SCAN+U (U = 2.4 eV on Ni), from cells of slightly less and more volume with the shape and atoms relaxed, at 0 K", "program": "dft", "known_error": "In our tests of r²SCAN on nine mostly stiff crystals without moments, the gap's dE/d ln V was on average 1.0 eV from the measured one and its dE/dP 7 meV per GPa, though a soft crystal's error per GPa can be many times that, and those tests say nothing of a magnet's slopes."}, "notes": ["The remaining notes are on the crystal's structure and ground state.", "In our tests on oxides of divalent Mn or Ni, the gap in r²SCAN with a U was mostly too narrow, by up to 1.8 eV.", "r²SCAN+U can choose the wrong magnetic order, or give one to a crystal that really has none."], "caution": "Some of these results are doubtful; see the notes after them.", "values": {"gap_slope_with_pressure_meV_per_GPa": 4.3, "gap_slope_with_log_volume_eV": -0.52, "least_direct_gap_slope_with_log_volume_eV": -0.5, "log_moment_slope_with_log_volume": 0.01, "hydrostatic_bulk_modulus_GPa": 121}, "structure": {"cell": {"a": 10.534, "b": 8.825, "c": 5.483, "beta": 113.36}, "sites": [["Mg", "4e", 0, 0.2416, 0.25], ["Ni", "4e", 0, 0.5916, 0.25], ["Ge", "8f", 0.2097, 0.0929, 0.7064], ["O", "8f", 0.1104, 0.4078, 0.1581], ["O", "8f", 0.1179, 0.2585, 0.6551], ["O", "8f", 0.1458, 0.0468, 0.3595]], "relaxed_in": "r²SCAN+U (U = 2.4 eV on Ni)", "starting_structure": "a calculated one from the Alexandria database"}, "ground_state": {"method": "r²SCAN+U", "program": "dft", "energy_above_hull_meV_per_atom": 54, "band_gap_eV": 3.21, "magnetic_order": "antiferromagnetic"}, "notes_on_the_results": {"notes": ["With 2% less and more volume (steps of 0.02 in ln V), and the shape and atoms relaxed, in the same magnetic order, the pressure changes by +2.53 and −2.30 GPa, which is a bulk modulus of 121 GPa. Each 1% of volume changes a by 0.24%, b by 0.40% and c by 0.38%, and the angles too.", "The r²SCAN+U gap changes by +9 meV when squeezed and by −12 meV when stretched, so dE/d ln V is −0.52 eV and dE/dP is 4.3 meV per GPa.", "The least direct gap changes by +9 meV when squeezed and by −11 meV when stretched, so its dE/d ln V is −0.50 eV and its dE/dP is 4.1 meV per GPa.", "The integral of the spin density's size, which is 0.20 μB per atom, changes by −0.01% when squeezed and by +0.01% when stretched, so d ln m/d ln V is 0.01.", "A slope of under 1 eV in the volume is within the method's error, so even its sign is unsure.", "The remaining notes are on the crystal's structure and ground state.", "Another structure of this formula, one from the Materials Project in space group C2/c too but with its atoms arranged differently, lies 41 meV per atom below the crystal."]}, "run_times": {"this_property": ["r²SCAN+U relaxation in a fixed cell, 7 runs (40 atoms, 90 k-points, spin-polarised): from 41 s (2 steps) to 88 s (6 steps) on 16 vCPUs, summing to 7.7 min.", "r²SCAN+U single point with band energies, 3 runs (40 atoms, 90 k-points, bands at 57 k-points, spin-polarised): 53 to 62 s each on 16 vCPUs, summing to 2.9 min.", "Together these used 2.8 vCPU-hours."]}}